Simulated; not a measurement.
{"formula": "Nb2ZnIn", "space_group": "P4/mmm", "property": "plasma frequency and Fermi velocity", "method": {"name": "r²SCAN", "program": "The DFT code and BoltzTraP2 26.3.1", "known_error": "In our tests on 28 metals, its plasma frequencies missed the measured ones by 13% in the median and were mostly too high, most of all in the magnets Fe and FeSn, at 1.7 and 2.6 times the measured."}, "notes": ["BoltzTraP2 interpolated the bands from 648 irreducible k-points. The sums over the Fermi surface are at 300 K, without spin–orbit coupling. The plasma frequency is Drude's, unscreened. All electrons are taken to have one mean free path λ, which isn't calculated. Correlations that make electrons heavier are left out."], "values": {"plasma_frequency_eV": 5.12, "rms_fermi_velocity_1e5_m_per_s": 6.99, "resistivity_times_mean_free_path_1e-16_ohm_m2": 14.0, "lowest_plasma_frequency_eV": 3.8, "highest_plasma_frequency_eV": 5.66, "resistivity_times_mean_free_path_along_best_axis_1e-16_ohm_m2": 12.0, "resistivity_times_mean_free_path_along_worst_axis_1e-16_ohm_m2": 21.4}, "structure": {"cell": {"a": 3.998, "c": 4.425}, "sites": [["Nb", "2e", 0, 0.5, 0.5], ["Zn", "1a", 0, 0, 0], ["In", "1c", 0.5, 0.5, 0]], "relaxed_in": "r²SCAN", "starting_structure": "a calculated one from the Alexandria database"}, "ground_state": {"method": "r²SCAN", "program": "dft", "energy_above_hull_meV_per_atom": 51, "magnetic_order": "none"}, "notes_on_the_results": {"notes": ["The plasma frequency is 5.66 eV in the ab plane and 3.80 along c, with a root mean square of 5.12. On their own k-mesh, these sums have 0.36 states per eV and atom at the Fermi level.", "The resistivity times λ is 12.0 × 10⁻¹⁶ Ω m² in the ab plane and 21.4 along c, with a harmonic mean of 14.0."]}, "run_times": {"this_property": ["r²SCAN single point with band energies, 5 runs (4 atoms, 588 k-points): from 4 s (bands at 112 k-points) to 9 s (bands at 273 k-points) on 4 vCPUs, summing to 33 s.", "BoltzTraP2, band interpolation and Boltzmann transport, 3 runs (4 atoms, 5 bands): from 10 s (273 irreducible k-points) to 12 s (648 irreducible k-points) on 4 vCPUs (AMD EPYC), summing to 33 s.", "Together these used 4.4 vCPU-minutes."]}}